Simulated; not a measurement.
{"formula": "Ni5Ir", "space_group": "Cmmm", "property": "magnetic ground state among collinear orders", "method": {"name": "r²SCAN", "program": "dft", "known_error": "On metals of V to Ni other than oxides and halides in our tests, it told rightly whether a magnet has a net moment or is an antiferromagnet in 82 of 96, made strong magnets' net moments 14% too large on average, and gave moments to 13 of 22 that have no magnetic order. Its competing phases and elements may have used one too. Put on one zero, their energies agreed within 0.13 meV per atom in nine of ten, but about one magnetic run in fifty ended in another state."}, "notes": ["The moments are spins alone, and a site's is that within a sphere whose radius is about 0.4 of its atom's shortest bond.", "A label such as Ni1 counts that element's sites, in the structure's order.", "The values with spin–orbit coupling rest on a further run, with no atom moved and the spins started along c. All the others leave it out.", "Moments that are too large can reverse the polarisation's sign, as they do in iron.", "In our tests r²SCAN made most magnetic metals' net moments too large, a few by over half. A weak moment can be several times too large, and even a large one may not be real.", "The magnetic orders were compared without spin–orbit coupling, which is strong on Ir, and can change which is lowest."], "caution": "Some of these results are doubtful; see the notes after them.", "structure": {"cell": {"a": 3.575, "b": 10.652, "c": 3.554}, "sites": [["Ni", "2a", 0, 0, 0], ["Ni", "4i", 0, 0.3295, 0], ["Ni", "4j", 0, 0.1679, 0.5], ["Ir", "2c", 0.5, 0, 0.5]], "relaxed_in": "r²SCAN", "starting_structure": "a calculated one from the Alexandria database"}, "values": {"magnetic_order": "ferromagnetic", "kind_of_order_is_decided_in_this_method": true, "net_moment_μB_per_formula_unit": 4.72, "magnetisation_T": 0.81, "site_moments_μB": {"Ni1": 0.82, "Ni2": 0.87, "Ni3": 0.85, "Ir": 0.76}, "spin_polarisation_at_fermi_level_percent": -72, "with_spin_orbit": {"sizes_of_spin_moments_μB": {"Ni": 0.86, "Ir": 0.74}, "net_spin_moment_μB_per_formula_unit": 4.72}, "without_it_on_the_same_k_points": {"sizes_of_spin_moments_μB": {"Ni": 0.87, "Ir": 0.78}, "net_spin_moment_μB_per_formula_unit": 4.83}, "list_of_orders": [{"order": "parallel spins", "energy_meV_per_magnetic_atom": 0}, {"order": "spins opposed in all of the Ni2–Ni2 pairs at 2.46 Å, all of the Ni2–Ni3 pairs at 2.47 Å, none of the Ni1–Ni2 pairs at 2.55 Å and all of the Ni1–Ni1 pairs at 5.62 Å (0.6 μB on Ni)", "energy_meV_per_magnetic_atom": 53}, {"order": "spins opposed in none of the Ni2–Ni2 pairs at 2.46 Å, all of the Ni1–Ni2 pairs at 2.55 Å and none of the Ni1–Ni1 pairs at 5.62 Å (0.3 to 0.7 μB on only 3/5 of the Ni and no moment on Ir)", "energy_meV_per_magnetic_atom": 56}]}, "ground_state": {"method": "r²SCAN", "program": "dft", "energy_above_hull_meV_per_atom": 23}, "notes_on_the_results": {"notes": ["By their coarse meshes of k-points, the list's energies can be several meV off.", "The polarisation is averaged over about 0.1 eV, and is negative since it favours the minority spin.", "Another structure of this formula, one from Alexandria in space group C2/m, lies 9 meV per atom below the crystal.", "This is the lowest state found from 32 collinear starts. The list's distances and energies, per Ni or Ir atom, are from rougher runs with fewer k-points, on the structure relaxed from parallel spins. With the two compared states relaxed and with the full k-points, the best other state lies 52 meV per Ni or Ir atom higher. The list leaves out further states, from +61 up."]}}